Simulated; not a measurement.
{"formula": "Sr4Bi2O9", "space_group": "P2_1/c", "property": "point defect", "of": {"defect": "F on O's site", "site": ["O", "4e", 0.0912, 0.2107, 0.5548]}, "method": {"name": "HSE06 supercell at one k-point, with the atoms held where r²SCAN left them after a search in PBEsol, and corrected for its size", "program": "VASP 6.6.1, with our DFT code for the band gap and the permittivities, and pydefect 0.10.1 for the correction"}, "notes": ["Only the nearest neighbours are listed, so longer bonds may be left out.", "The remaining notes are on the crystal's structure and ground state.", "The gap in r²SCAN is typically 20 to 30% too narrow, by our tests."], "caution": "Some of these results are doubtful; see the notes after them.", "structure": {"cell": {"a": 8.45, "b": 6.124, "c": 19.716, "beta": 114.96}, "sites": [["Sr", "4e", 0.0718, 0.0525, 0.8293], ["Sr", "4e", 0.1592, 0.001, 0.6673], ["Sr", "4e", 0.2499, 0.5528, 0.0097], ["Sr", "4e", 0.4177, 0.0477, 0.1667], ["Bi", "2a", 0, 0, 0], ["Bi", "2b", 0.5, 0, 0], ["Bi", "4e", 0.3303, 0.5069, 0.8376], ["O", "4e", 0.0912, 0.2107, 0.5548], ["O", "4e", 0.143, 0.6637, 0.5986], ["O", "4e", 0.1518, 0.0513, 0.3792], ["O", "4e", 0.194, 0.1896, 0.2462], ["O", "4e", 0.2166, 0.7133, 0.2788], ["O", "4e", 0.2256, 0.5388, 0.4666], ["O", "4e", 0.4623, 0.0336, 0.6907], ["O", "4e", 0.4697, 0.2046, 0.9065], ["O", "4e", 0.4967, 0.7176, 0.9353]], "relaxed_in": "r²SCAN", "starting_structure": "a guess, made by putting other elements into another crystal's structure, and relaxing or resizing it with learned potentials"}, "values": {"host_band_gap_eV": 2.36, "stable_charges": null, "transition_levels": null}, "ground_state": {"method": "r²SCAN", "program": "our DFT code", "energy_above_hull_meV_per_atom": 0, "magnetic_order": "none"}, "notes_on_the_results": {"notes": ["Charges from +1 to −1 were calculated, in a supercell of 120 atoms whose images lie 10.4 Å apart. There, at one mean-value k-point, away from Γ, VASP relaxed 13 defect structures with PBEsol, and then, with r²SCAN, the best at each charge that the defect held. A relaxation stops, often at its first step in the second functional, once it is predicted to gain under 4 meV more in the first or 8 meV in the second, and that gain is counted. One that runs out of steps may have up to 50 meV left. The size correction (after Kumagai and Oba) uses a static permittivity of 16 to 25 by axis. Of three sites it is on the one that is lowest at a charge of +1, by 0.10 and 0.31 eV in PBEsol. Its other charges were started only there, and on another site its levels may differ. Of the nine sites that O has, only three were calculated.", "VASP then ran HSE06 on two of the defect's structures and on the perfect cell, with the atoms held. Those are the states that were stable in r²SCAN or might become so, and the hybrid hasn't tested any other charge. The valence-band top is the perfect cell's highest level, moved by r²SCAN's step from its k-point to the true top, and the gap of 2.4 eV is HSE06's by our DFT code. These values leave out spin–orbit coupling, which widens the ground state's gap by 0.03 eV.", "The study in r²SCAN has these doubts. At a charge of −1, but for the move of the conduction-band bottom to HSE06's, electrons are bound hardly more deeply than in the perfect crystal, if at all, and may lie on the host. So that charge isn't counted. Whether a charge more negative than 0 is stable isn't known, since that turns on an energy that this method can't give. The hybrid ran only on its structures, so a level beside a charge of −1 isn't settled here either.", "A charge of −1 isn't counted, since its last carriers may belong to the host, and stay near the defect only in so small a cell. But it may be a real state of the defect.", "As the Fermi level rises through the gap, the defect's charge seems to go from +1 to −1. (+1/−1) isn't settled: at a charge of 0, not every starting structure settled in the search for a distortion that traps its electron. Whatever that state's energy, the charges +1 and −1 cross 1.87 eV above the valence-band top and 0.49 eV below the conduction-band bottom, so the donor level is at least that deep. The charge of −1 may not be stable at all, since the state at a charge of 0 may lie lower.", "Counting from the valence-band top, the study from r²SCAN's energies, in the same gap, has (+1/−1) unsettled at 2.08 eV. Not all of that study's levels are settled.", "At a charge of +1, it has 1 Bi at 2.26 Å and 3 Sr at 2.45 to 2.83 Å, where O had 1 Bi at 2.05 Å and 3 Sr at 2.41 to 2.79 Å. At a charge of −1, it has 1 Bi at 2.28 Å and 3 Sr at 2.43 to 2.91 Å, where O had 1 Bi at 2.05 Å and 3 Sr at 2.41 to 2.79 Å.", "Not every starting structure settled in the search for a distortion that traps an electron at a charge of +1, so a lower state at a charge of 0 may have been missed. At a charge of −1 the extra electrons spread widely from each of the search's usual starting structures that settled in PBEsol, whose conduction band lies too low. So four distorted starting structures were relaxed again at a k-point where that band lies 0.21 eV higher. None gave a settled structure with those electrons localised in the gap. A DX centre isn't ruled out."], "on_the_method": {"known_error": "Twenty donors' levels were 0.13 eV from measured ones on average, but the eight deeper than 0.1 eV were 0.3 off and the worst 1.2."}}, "run_times": {"this_property": ["Our DFT code, r²SCAN single point (60 atoms, 12 k-points): 12 s on 16 vCPUs (Intel Xeon).", "Our DFT code, HSE06 single point with band energies (60 atoms, 8 k-points, bands at 3 k-points): 4.8 min on 32 vCPUs (Intel Xeon).", "Our DFT code, r²SCAN single point with band energies (60 atoms, 30 k-points, bands at 4 k-points): 33 s on 16 vCPUs (Intel Xeon).", "Our DFT code, r²SCAN DFPT Γ-point phonons, permittivity and Born charges with their ground state (60 atoms, 24 k-points, further k-points of its own for the field's response): 22 min on 16 vCPUs (Intel Xeon).", "pydefect, finite-size charge corrections, 17 runs: 2 to 3 s each on 4 vCPUs, summing to 47 s.", "Its runs, timed or not, include those on the perfect crystal, and the semilocal search for the defect's structures."]}}